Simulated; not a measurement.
{"formula": "CaV2O6", "space_group": "C2/m", "property": "point defect", "of": {"defect": "Cl on O's site", "site": ["O", "4i", 0.0901, 0, 0.7282]}, "method": {"name": "r²SCAN supercell at one k-point, searched from several starting structures in PBEsol, relaxed in VASP, given its energies by single points in our DFT code, corrected for its size, and set against HSE06's band edges", "program": "VASP 6.6.1 for the supercells' structures, with our DFT code for their energies, our DFT code for the band edges and the permittivity, our DFT code for the search for higher spins, and pydefect 0.10.1 for the correction", "known_error": "Twenty donors' levels were 0.15 eV from measured ones on average, but the seven deeper than 0.1 eV were 0.4 off and the worst 1.4; formation energies were 0.5 eV off for Schottky and Frenkel pairs, nearly all in halides, and a like calculation of neutral oxygen vacancies was 0.8 eV off. All those tests but the oxygen vacancies' had VASP's energies for the supercells, and not our DFT code's. For those energies the cells weren't relaxed again in our DFT code, which would usually change the energies only slightly. A capture's relaxation and emission peak are more sensitive to that."}, "notes": ["The remaining notes are on the crystal's structure and ground state.", "A crystal with this formula and space group has been made, but this one began from another, predicted structure, and needn't have the same arrangement of atoms.", "In our tests on thirteen oxides of pentavalent V, the gap in r²SCAN was from 13% narrower than the measured one to 30% wider, and more often wider."], "caution": "Some of these results are doubtful; see the notes after them.", "values": {"host_band_gap_eV": 4.51, "stable_charges": null, "transition_levels": [{"charges": "+1/0", "above_valence_band_eV": 2.64, "below_conduction_band_eV": 1.86}, {"charges": "0/-1", "above_valence_band_eV": null, "below_conduction_band_eV": null}], "formation_energy_with_fermi_level_at_valence_band_top_eV": {"+1": -1.83, "0": 0.81, "-1": null}, "formation_energy_with_fermi_level_in_mid_gap_eV": 0.42, "growth_for_these_energies": {"favours_the_defect": "most", "chemical_potentials_from_elements_at_0_K_eV": {"Cl": -1.2, "O": -1.69}, "in_equilibrium_with": ["Cl₂ gas at 1000 K and 1 bar", "solid Ca₂V₂O₇ from the Materials Project", "solid V₆O₁₃ from the Materials Project"]}, "unpaired_electrons": {"+1": 0, "0": 1, "-1": null}, "capture_of_a_carrier": {"charge_before": 0, "captures": "hole", "zero_phonon_line_eV": 2.64, "relaxation_energy_eV": 0.73, "mean_phonon_energy_meV": 84, "huang_rhys_factor": 8.7, "classical_barrier_to_nonradiative_capture_eV": 1.25, "emission_peak_if_radiative_eV": 1.91, "emission_width_at_300_K_eV": 0.61}}, "structure": {"cell": {"a": 10.111, "b": 3.636, "c": 7.131, "beta": 103.51}, "sites": [["Ca", "2a", 0, 0, 0], ["V", "4i", 0.2362, 0, 0.6712], ["O", "4i", 0.0901, 0, 0.7282], ["O", "4i", 0.246, 0, 0.3964], ["O", "4i", 0.36, 0, 0.874]], "relaxed_in": "r²SCAN", "starting_structure": "a calculated one from the Alexandria database"}, "ground_state": {"method": "r²SCAN", "program": "our DFT code", "energy_above_hull_meV_per_atom": 0, "magnetic_order": "none"}, "notes_on_the_results": {"notes": ["Charges from +1 to −1 were calculated, in a supercell of 54 atoms whose images lie 9.5 Å apart. There, at one mean-value k-point, away from Γ, VASP relaxed eleven defect structures with PBEsol, and then, with r²SCAN, the best at each charge that the defect held. A relaxation stops, often at its first step in the second functional, once it is predicted to gain under 4 meV more in the first or 8 meV in the second, and that gain is counted. One that runs out of steps may have up to 50 meV left. The size correction (after Kumagai and Oba) uses a static permittivity of 7.4 to 17.5 by axis. Of three sites it is on the one that is lowest at a charge of +1, by 0.28 and 1.67 eV in PBEsol. Its other charges were started only there, and on another site its levels may differ.", "Aligned by the mean electrostatic potential, HSE06's valence-band top lies 0.72 eV below r²SCAN's, and its conduction-band bottom 0.63 eV above r²SCAN's, whose gap is 3.16 eV with the supercell's settings. Unless it is said below, a deep level stays put while those edges move, so its depth changes by that edge's shift.", "The formation energies and levels are from single points in our DFT code with r²SCAN, at the same k-point, on the structures that VASP relaxed: the perfect cell's and the defect's at charges of +1, 0 and −1. The elements' energies are our DFT code's too, as the chemical potentials are. The structures, the spins, the orbitals that decide which states count and the relaxation that follows a capture are VASP's. So are r²SCAN's own gap and band edges above, and the energy by which the perfect crystal traps a carrier, which therefore compares only roughly with the energies here.", "At a charge of +1, it has 1 V at 2.15 Å and 1 Ca at 2.78 Å, where O had 1 V at 1.62 Å and 1 Ca at 2.33 Å, and lies 0.4 Å off the site. At a charge of 0, with one unpaired electron and 82% of the atoms' spin on one V, it has 1 V at 2.24 Å and 1 Ca at 2.70 Å, where O had 1 V at 1.62 Å and 1 Ca at 2.33 Å, and lies 0.4 Å off the site. At a charge of −1, it has 1 V at 2.24 Å and 1 Ca at 2.71 Å, where O had 1 V at 1.62 Å and 1 Ca at 2.33 Å, and lies 0.4 Å off the site.", "Where a closed shell's last filled and first empty orbitals lay close in energy and were at least partly localised, our DFT code relaxed it in r²SCAN both without spin and as a triplet. For the charge of −1, where they lay 0.04 eV apart, the triplet was then relaxed in VASP too, and there it lies 0.03 eV higher than the closed shell once the spread carriers have moved with the band edges (0.60 eV lower before). So the spin at −1 is unsure in r²SCAN. No state with opposed spins and no net moment was sought.", "For the charge of −1 the higher spin is passed over only for how its spread carriers are counted. With the true, wider gap the defect might hold them otherwise than in r²SCAN, and that spin might then be the lower. So the energy at a charge of −1 turns on that, and isn't settled. That leaves the list of stable charges and the level (0/−1) unsettled.", "At a charge of 0 the defect can capture a hole from the valence-band top, which frees 2.64 eV. The atoms then move, by 1.3 amu^½ Å in mass-weighted distance, and give 0.73 eV to phonons, so the emission peaks at 1.91 eV. Of that relaxation, 0.34 eV is the correction for the cell's size, mostly for the ions' polarisation beyond it. The motion and its forces are only those within the cell. By the forces that set off that motion, the phonons' mean energy is 84 meV, and so the Huang–Rhys factor is 8.7. That makes the band 0.58 eV wide at half its height in the cold, and 0.61 eV at 300 K. The two states' parabolas cross 1.3 eV up, which is the classical barrier to capture without light. Any error in HSE06's gap passes into these energies. Stiff modes rule the phonons' mean energy, so the Huang–Rhys factor is a lower bound. The hole is taken from its band's edge, though by this method it first traps itself in this crystal, by 0.50 eV, which would lower the zero-phonon line by as much. In our tests in GaN, this method's emission peaks were 0.15 to 0.9 eV too low.", "These numbers aren't settled, and are only for information. The charges that came out stable are +1, 0 and −1. With the Fermi level at the valence-band top, the formation energy came out at 5.32 eV at a charge of −1. Counted from the valence-band top, the runs put the level (0/−1) at 4.51 eV.", "Cl₂ and O₂ are taken as no richer than at 1000 K and 1 bar, and all else is at 0 K. With the Fermi level less than 1.83 eV above the valence-band top its energy is below zero, so it would form until it had pushed the Fermi level back. The supercell's shape and volume were held, and the strain around this Cl reaches its images, so the formation energies may be too high or too low.", "By this method, the last electron at a charge of −1 is bound hardly more deeply, if at all, than one that traps itself in the perfect crystal, which gains 0.58 eV with its self-interaction avoided. So it may belong or pass to the host, and that charge may not be stable. Only the nearest neighbours are listed, so longer bonds may be left out. In such a compound of V, HSE06's gap may be too wide as well as too narrow, and the levels' depths err with it. The edges' error also passes into the formation energies of charged states, and of those with a shallow or localised carrier."]}, "run_times": {"this_property": ["Our DFT code, r²SCAN single point (9 atoms, 100 k-points): 7 s on 4 vCPUs (AMD EPYC).", "Our DFT code, HSE06 single point with band energies (9 atoms, 50 k-points, bands at 4 k-points): 43 s on 16 vCPUs (AMD EPYC).", "Our DFT code, r²SCAN single point with band energies (9 atoms, 162 k-points, bands at 4 k-points): 7 s on 4 vCPUs (AMD EPYC).", "Our DFT code, r²SCAN DFPT Γ-point phonons, permittivity and Born charges with their ground state (9 atoms, 100 k-points, further k-points of its own for the field's response): 17 s on 16 vCPUs (AMD EPYC).", "pydefect, finite-size charge corrections, 15 runs: 2 to 3 s each on 4 vCPUs, summing to 32 s.", "Our DFT code, r²SCAN relaxation of a supercell's atoms, to compare its spins, 2 runs (54 atoms, 1 k-point): 2.0 min (3 steps) and 6.0 min (spin-polarised, 5 steps) on 4 vCPUs (Intel Xeon).", "Our DFT code, r²SCAN single point, 4 runs (54 atoms, 1 k-point): from 17 s (charged cell) to 37 s (spin-polarised) on 4 vCPUs (Intel Xeon), summing to 99 s.", "Its runs, timed or not, include those on the perfect crystal, and any on an element, but not those behind its hull of competing phases."]}}